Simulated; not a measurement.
{"formula": "Ce7Ni3", "space_group": "P6_3mc", "property": "a calculation that gave no result", "of": "the elastic constants, and the bulk, shear and Young's moduli, in HSE06", "method": {"name": "small strains in HSE06, starting from the crystal as relaxed in HSE06", "program": "dft", "in_general": "The crystal is relaxed in HSE06, with D3 dispersion if its ground state is in HSE06+D3 or has layers, chains or molecules, and strained slightly along each independent direction, in its magnetic order. Each cell's atoms are relaxed on a coarse k-mesh, and r²SCAN's change of stress on a fine one corrects for that, except in magnetic, correlated or nearly gapless insulators. The moduli are Hill's means at 0 K. The DFT code relaxes the crystal and each strained cell's atoms, and gives the stresses. Our own scripts combine them and fit the constants."}, "notes": ["Its times may leave out other runs that it had begun."], "structure": {"cell": {"a": 9.942, "c": 6.479}, "sites": [["Ce", "2b", "1/3", "2/3", 0], ["Ce", "6c", 0.1253, 0.8747, 0.2226], ["Ce", "6c", 0.4619, 0.5381, 0.5411], ["Ni", "6c", 0.188, 0.812, 0.7674]], "relaxed_in": "HSE06", "starting_structure": "a measured one from the Crystallography Open Database"}, "notes_on_the_results": {"notes": ["The electrons did not reach self-consistency."]}, "run_times": {"this_calculation": ["r²SCAN relaxation in a fixed cell for the elastic constants, with its SCF unconverged, 13 runs (20 atoms, 200 k-points, spin-polarised): 14 to 69 min each on 16 vCPUs, summing to 8.1 h.", "r²SCAN relaxation in a fixed cell for the elastic constants, 3 runs (20 atoms, 200 k-points, spin-polarised): from 39 min (8 steps) to 45 min (6 steps) on 16 vCPUs, summing to 2.1 h.", "Together these used 163 vCPU-hours."]}}